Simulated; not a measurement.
{"formula": "Zr5Al2C3", "space_group": "R-3m", "property": "phonon-limited electrical resistivity", "method": {"name": "Harmonic phonons and their coupling to the electrons by linear response in r²SCAN, without spin–orbit coupling, and then the Boltzmann equation, whose result our own script scales to the converged plasma energy", "program": "dft", "known_error": "In our tests it gave 0.35 to 1.6 times the measured resistivities of 37 compounds, and typically 0.85 times."}, "notes": ["The mesh of phonons stands for a supercell 17 Å wide. The electrons' smearing of 0.4 eV, with which the phonons were calculated, can hide a weak charge-density wave. For the sums over the Fermi surface, the phonons and their coupling were interpolated onto a much denser mesh.", "The resistivity that is given without an axis is the inverse of the conductivity's mean over directions, the mean free path is a mean too, and the plasma energy a root mean square.", "The wire is a square one along the best of three directions at right angles, whose walls scatter every electron diffusely. Wires in other directions may differ: in our two tests on cubic metals, they gave up to 7% more in NiAl, and about twice as much in ReO₃.", "In our tests on 20 superconductors, λ in r²SCAN was typically 1.5 times the value inferred from experiment."], "structure": {"cell": {"a": 3.329, "c": 51.759}, "sites": [["Zr", "3a", 0, 0, 0], ["Zr", "6c", 0, 0, 0.1911], ["Zr", "6c", 0, 0, 0.2831], ["Al", "6c", 0, 0, 0.0964], ["C", "3b", 0, 0, 0.5], ["C", "6c", 0, 0, 0.3607]], "relaxed_in": "r²SCAN", "starting_structure": "a calculated one, made by putting other elements into a structure from the Materials Project or the Crystallography Open Database and relaxing it with the learned potential PET-OMat"}, "values": {"resistivity_300K_microohm_cm": 30, "resistivity_by_axis_300K_microohm_cm": {"a": 21, "c": 160}, "resistivity_rise_300K_percent_per_K": 0.38, "resistivity_77K_microohm_cm": 4.7, "resistivity_of_8nm_wire_along_best_of_three_axes_300K_microohm_cm": 32, "current_weighted_mean_free_path_300K_nm": 7.9, "drude_lifetime_300K_fs": 13, "electronic_thermal_conductivity_by_wiedemann_franz_300K_W_per_m_K": 25, "plasma_energy_eV": 3.5, "plasma_energy_by_axis_eV": {"a": 4.2, "c": 1.5}, "root_mean_square_fermi_speed_1e6_m_per_s": 0.54, "states_of_both_spins_at_fermi_level_per_eV_per_atom": 0.27, "electron_phonon_coupling_lambda": 0.35, "transport_electron_phonon_coupling": 0.39, "phonon_energy_below_which_half_of_the_transport_coupling_lies_meV": 15, "phonon_energy_below_which_half_of_the_resistivity_at_77K_lies_meV": 10}, "ground_state": {"method": "r²SCAN", "program": "dft", "energy_above_hull_meV_per_atom": 30, "magnetic_order": "none"}, "notes_on_the_results": {"notes": ["In μΩ cm, the resistivity is 1207 times the transport coupling, λ_tr, over the square of the plasma energy in eV, times 0.92 for how fully 300 K excites the phonons, and times 0.86 for the rest: the current favours the states that scatter least, and the bands change within kT of the Fermi level. The rise with temperature and the value at 77 K are by Ziman's formula, which at 77 K lay 10 to 80% above the full Boltzmann equation in our tests.", "The mean free path isn't scaled to the converged plasma energy, and its convergence with the mesh for the Fermi surface wasn't checked. With an eighth of the points on the mesh for the Fermi surface, the resistivity comes out within 1%, and the wire's differs by under 1%. The full mesh's density of states is within 3% of the converged one. There were 3 runs, in which the phonons' mesh, the k-points and the Fermi surface's mesh stood for supercells of the following widths. At 13, 27 and 80 Å, a calculated phonon was imaginary, at 3.2i meV. At 13, 40 and 80 Å, λ was 0.35. The run at 17, 50 and 100 Å gave this result. Since another run had very soft or imaginary phonons, the crystal may be nearly unstable, and the result is rougher than usual. At q = (0, 0, 1.5) and q = (0.5, 0, 0.5) in the reciprocal axes of the cell that is given, where a distortion would double the primitive cell, the phonons are merely interpolated, so an instability there could be missed."]}, "run_times": {"this_property": ["r²SCAN single point, 2 runs (10 atoms): 6 s (64 k-points) and 16 s (625 k-points) on 4 vCPUs (AMD EPYC).", "r²SCAN relaxation (10 atoms, 242 k-points, 3 steps): 7 s on 16 vCPUs (AMD EPYC).", "r²SCAN DFPT electron–phonon coupling with its ground state, Boltzmann resistivity and Eliashberg equations, stopped early after an imaginary phonon (10 atoms, 128 k-points, 16-point q-mesh): 2.8 min on 60 vCPUs (AMD EPYC).", "r²SCAN DFPT electron–phonon coupling with its ground state, Boltzmann resistivity and Eliashberg equations, 2 runs (10 atoms): 49 min (432 k-points, 16-point q-mesh, 3,456-point fine k- and q-mesh) and 2.0 h (675 k-points, 25-point q-mesh, 5,400-point fine k- and q-mesh) on 60 vCPUs (AMD EPYC).", "Together these used 174 vCPU-hours."]}}